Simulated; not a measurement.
{"formula": "Ba4Ti3O10", "space_group": "I4/mmm", "property": "surface energy and band edges", "of": {"face": "(0 0 1)", "termination": "BaO, with TiO2 at 1.92 Å beneath it as cut"}, "method": {"name": "r²SCAN on a slab, with HSE06 for the band edges that are marked so", "program": "dft", "known_error": "In our tests on ten faces, ionisation energies were on average 0.4 eV off in HSE06 and 0.8 in r²SCAN, and up to 1.1 and 1.7 too low (MgO), and seven faces' affinities 0.3 and 0.4 eV off on average, and up to 0.9 and 1.2; the surface energy is untested."}, "notes": ["The cut breaks 12.5 Ba–O (2.80 Å) bonds per nm², for the two new faces together.", "The slab is bare and stoichiometric. A learned potential (PET-OMat) chose its cut and starting positions, from which r²SCAN relaxed it, with its middle held. A reconstruction may have been missed.", "The remaining notes are on the crystal's structure and ground state.", "The gap in r²SCAN is typically 20 to 30% too narrow, by our tests."], "caution": "Some of these results are doubtful; see the notes after them.", "structure": {"cell": {"a": 4.002, "c": 29.332}, "sites": [["Ba", "4e", 0, 0, 0.2987], ["Ba", "4e", 0, 0, 0.4325], ["Ti", "2a", 0, 0, 0], ["Ti", "4e", 0, 0, 0.1373], ["O", "4c", 0, 0.5, 0], ["O", "4e", 0, 0, 0.0679], ["O", "4e", 0, 0, 0.2033], ["O", "8g", 0, 0.5, 0.1369]], "relaxed_in": "r²SCAN", "starting_structure": "a guess, made by putting other elements into another crystal's structure, and relaxing or resizing it with learned potentials", "slab": {"atoms": 34, "thickness_A": 29.3, "surface_cell": {"a": 4.0, "b": 4.0, "gamma": 90.0}}}, "values": {"surface_energy_J_per_m2": 0.39, "ionisation_energy_eV": 3.12, "electron_affinity_eV": 0.97, "ionisation_energy_hse06_eV": 3.77, "electron_affinity_hse06_eV": 0.54, "gap_at_face_eV": 2.15, "tensile_surface_stress_averaged_over_directions_N_per_m": 1.0, "outer_atoms_move_out_from_slab_middle_A": {"Ba": -0.01, "O": -0.02}}, "ground_state": {"method": "r²SCAN", "program": "dft", "energy_above_hull_meV_per_atom": 7, "magnetic_order": "none"}, "notes_on_the_results": {"notes": ["Relaxed in a learned potential, the crystal itself gains a little by distorting, which may have lowered this surface energy by up to 0.03 J/m²."]}, "run_times": {"this_property": ["The learned potential PET-OMat, first guess at the structure, which DFT may not use (17 atoms): 9 s on 4 vCPUs (Intel Xeon).", "The learned potential PET-OMat, screening and relaxations of candidate slabs, 3 runs: from 45 s (at most 128 atoms, 1 face) to 5.1 min (at most 200 atoms, 1 face) on 16 vCPUs (AMD EPYC), summing to 10 min.", "r²SCAN relaxation in a fixed cell (17 atoms, 16 k-points, cell with vacuum, 4 steps): 13 s on 4 vCPUs (AMD EPYC).", "r²SCAN relaxation in a fixed cell, 3 runs (cell with vacuum): from 12 s (34 atoms, 16 k-points, 4 steps) to 84 s (153 atoms, 4 k-points, 9 steps) on 16 vCPUs (AMD EPYC), summing to 2.4 min.", "r²SCAN single point, 5 runs: from 7 s (17 atoms, 9 k-points, cell with vacuum) to 24 s (34 atoms, 25 k-points, cell with vacuum) on 4 vCPUs (AMD EPYC), summing to 71 s.", "r²SCAN single point, 3 runs (cell with vacuum): from 28 s (102 atoms, 3 k-points) to 47 s (153 atoms, 5 k-points) on 16 vCPUs (AMD EPYC), summing to 1.9 min.", "r²SCAN single point with band energies, 2 runs (cell with vacuum): 14 s (34 atoms, 25 k-points, bands at 23 k-points) and 2.6 min (153 atoms, 5 k-points, bands at 15 k-points) on 16 vCPUs (AMD EPYC).", "r²SCAN single point with band energies, 2 runs (17 atoms, bands at 1 k-point): 7 s (25 k-points) and 8 s (49 k-points) on 4 vCPUs (AMD EPYC).", "HSE06 single point with band energies (17 atoms, 49 k-points, bands at 3 k-points): 26 s on 16 vCPUs (AMD EPYC).", "HSE06 single point, 2 runs (cell with vacuum): 9 s (17 atoms, 9 k-points) and 2.6 min (102 atoms, 3 k-points) on 16 vCPUs (AMD EPYC).", "Together these used 5.6 vCPU-hours.", "These runs were for 2 cuts of its faces together."]}}